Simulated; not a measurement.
{"formula": "CuTi(PO4)2", "space_group": "P2_1/m", "property": "surface energy and band edges", "of": {"face": "(0 1 1)", "termination": "half a plane of O, with Cu at 0.45 Å, half a plane of O at 1.32 Å and P at 1.41 Å beneath it as cut"}, "method": {"name": "r²SCAN on a slab, with HSE06 for the band edges that are marked so", "program": "dft", "known_error": "Magnets with a gap are untested, and on ten faces of other crystals ionisation energies were on average 0.8 eV too low in r²SCAN and 0.4 eV off in HSE06, and up to 1.7 and 1.1 too low."}, "notes": ["The slab was started in the crystal's magnetic order, and no other was tried at the face.", "The band edges are the crystal's own, and leave out the face's states in the gap.", "The moments are sizes, for each element's outermost atoms, however deep those lie. Each is within a sphere whose radius is about 0.4 of its atom's shortest bond, so a change in that bond at the face changes the value by that alone.", "The cut isn't flat, but goes round some atoms.", "The cut breaks 7.2 Cu–O (1.89 to 2.04 Å) and 3.6 Ti–O (1.97 Å) bonds per nm², for the two new faces together.", "The slab's atoms weren't shaken in DFT, so any distortion that orders the orbitals at the face may have been missed. In our tests with a U on six faces whose ions have a choice of orbitals, shaking lowered two surface energies, by 12 and 23%.", "The slab is bare and stoichiometric. A learned potential (PET-OMat) chose its cut and starting positions, from which r²SCAN relaxed it, with its middle held. A reconstruction may have been missed.", "The remaining notes are on the crystal's structure and ground state.", "r²SCAN can choose the wrong magnetic order, or give one to a crystal that really has none."], "caution": "Some of these results are doubtful; see the notes after them.", "values": {"surface_energy_J_per_m2": 0.63, "ionisation_energy_eV": 8.48, "electron_affinity_eV": 6.85, "ionisation_energy_hse06_eV": 9.95, "electron_affinity_hse06_eV": 5.88, "gap_at_face_eV": 1.31, "filled_surface_states_above_valence_top_eV": 0.32, "tensile_surface_stress_averaged_over_directions_N_per_m": -0.7, "outer_atoms_move_out_from_slab_middle_A": {"O": -0.53}, "moment_within_spheres_of_topmost_atoms_μB": {"Cu": 0.65}, "their_moment_within_spheres_in_the_crystal_μB": {"Cu": 0.7}}, "structure": {"cell": {"a": 4.882, "b": 5.909, "c": 9.766, "beta": 91.17}, "sites": [["Cu", "2e", 0.0968, 0.25, 0.2125], ["Ti", "2e", 0.4546, 0.25, 0.7222], ["P", "2e", 0.5801, 0.25, 0.4013], ["P", "2e", 0.8915, 0.25, 0.9039], ["O", "2e", 0.191, 0.25, 0.8632], ["O", "2e", 0.271, 0.25, 0.3839], ["O", "2e", 0.6496, 0.25, 0.5563], ["O", "2e", 0.8624, 0.25, 0.0564], ["O", "4f", 0.2706, 0.5541, 0.1687], ["O", "4f", 0.2881, 0.5393, 0.6661]], "relaxed_in": "r²SCAN", "starting_structure": "a calculated one from the Materials Project", "slab": {"atoms": 192, "thickness_A": 20.2, "surface_cell": {"a": 9.76, "b": 12.34, "gamma": 67.7}}}, "ground_state": {"method": "r²SCAN", "program": "dft", "energy_above_hull_meV_per_atom": 25, "magnetic_order": "antiferromagnetic"}, "notes_on_the_results": {"notes": ["Relaxing moves O atoms by up to 1.3 Å, so the values are of a face that has rearranged, and may no longer end as it was cut.", "The surface stress isn't converged with thickness: a thinner slab gives -1.0 N/m.", "The remaining notes are on the crystal's structure and ground state.", "Learned potentials relaxed some other structures of this formula and put them higher, and DFT didn't calculate them, so one may still be lower.", "Without a U, the gap in r²SCAN of a compound with moments on an open d shell can be several times too narrow."]}, "run_times": {"this_property": ["The learned potential PET-OMat, first guess at the structure, which DFT may not use (48 atoms): 12 s on 4 vCPUs (AMD EPYC).", "The learned potential PET-OMat, screening and relaxations of candidate slabs, 6 runs: from 8 s (at most 96 atoms) to 23 min (at most 200 atoms, 9 faces) on 16 vCPUs (AMD EPYC), summing to 43 min.", "r²SCAN relaxation in a fixed cell, 6 runs (4 k-points, spin-polarised, cell with vacuum): from 93 s (96 atoms, 8 steps) to 6.2 min (240 atoms, 8 steps) on 16 vCPUs (AMD EPYC), summing to 21 min.", "r²SCAN single point, 12 runs (spin-polarised): from 17 s (48 atoms, 30 k-points) to 4.5 min (240 atoms, 4 k-points, cell with vacuum) on 16 vCPUs (AMD EPYC), summing to 18 min.", "r²SCAN single point with band energies, 4 runs (spin-polarised): from 13 s (48 atoms, 18 k-points, bands at 1 k-point) to 6.9 min (192 atoms, 6 k-points, bands at 14 k-points, cell with vacuum) on 16 vCPUs (AMD EPYC), summing to 19 min.", "HSE06 single point with band energies (48 atoms, 18 k-points, bands at 2 k-points, spin-polarised): 2.2 min on 32 vCPUs (AMD EPYC).", "HSE06 single point, 3 runs (spin-polarised, cell with vacuum): from 6.4 min to 7.1 min (both of those: 144 atoms, 2 k-points) on 16 vCPUs (AMD EPYC), summing to 20 min.", "Together these used 33 vCPU-hours.", "These runs were for 3 cuts of its faces together."]}}